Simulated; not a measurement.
{"formula": "La2Ni3RuSi4", "space_group": "P-4m2", "property": "Bader charges", "method": {"name": "r²SCAN, with Bader's analysis of the density", "program": "our DFT code", "known_error": "In our tests on over 100 crystals, our DFT code's and VASP's mean charges of an element differed by 0.01 e in the median, and by about 0.3 e at most, in perchlorates, where our DFT code's match a calculation with all the electrons."}, "notes": ["Sites are numbered by element in the order of the structure's list, and are given only where an element's atoms differ by 0.05 e or more.", "A Bader charge is not an oxidation state: in a salt it's usually smaller, and in an alloy it also counts how the atoms share the space.", "Our own script averages the atoms' charges, and gives any maximum of the density on a bond between two like atoms of a non-metal or metalloid to those atoms.", "Electrons between the atoms, as in an electride, count as an atom's unless the density has a maximum there."], "structure": {"cell": {"a": 4.068, "c": 9.894}, "sites": [["La", "2g", 0, 0.5, 0.2597], ["Ni", "1a", 0, 0, 0], ["Ni", "2g", 0, 0.5, 0.6201], ["Ru", "1b", 0.5, 0.5, 0], ["Si", "1c", 0.5, 0.5, 0.5], ["Si", "1d", 0, 0, 0.5], ["Si", "2g", 0, 0.5, 0.8735]], "relaxed_in": "r²SCAN", "starting_structure": "a calculated one from the Alexandria database"}, "values": {"mean_charges_e": {"La": 1.52, "Ni": -0.65, "Ru": -1.02, "Si": -0.02}, "charges_of_unlike_sites_e": {"Ni1": -0.38, "Ni2": -0.78}, "mean_basin_volumes_Å3": {"La": 19.6, "Ni": 14.7, "Ru": 19.6, "Si": 15.2}}, "ground_state": {"method": "r²SCAN", "program": "our DFT code", "energy_above_hull_meV_per_atom": 5, "magnetic_order": "none"}, "run_times": {"this_property": ["Our DFT code, r²SCAN single point with Bader charges (10 atoms, 576 k-points): 54 s on 4 vCPUs (AMD EPYC)."]}}